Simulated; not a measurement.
{"formula": "Na2VPN4", "space_group": "I-4", "property": "electric field gradients and quadrupole couplings", "method": {"name": "r²SCAN", "program": "dft", "known_error": "In our tests on 74 crystals, 83 quadrupole couplings of various elements lay typically 10% from the measured ones, and within 25% four times in five, though small ones can be far off."}, "notes": ["The gradients are for atoms at rest. Vzz is the tensor's principal value of largest size. A coupling is the size of eQVzz/h, for the isotope's tabulated quadrupole moment Q (Stone, IAEA, INDC(NDS)-0833, 2021). A site's number counts its element's sites in the structure's order.", "The remaining notes are on the crystal's structure and ground state.", "The gap in r²SCAN is typically 20 to 30% too narrow, by our tests."], "values": {"sites": {"Na1": {"Vzz_1e21_V_per_m2": 1.25, "asymmetry": 0.0, "Vzz_axis": "along c", "isotope": "23Na", "quadrupole_coupling_size_MHz": 3.15, "highest_NQR_line_MHz": 1.57}, "Na2": {"Vzz_1e21_V_per_m2": 1.28, "asymmetry": 0.0, "Vzz_axis": "along c", "isotope": "23Na", "quadrupole_coupling_size_MHz": 3.22, "highest_NQR_line_MHz": 1.61}, "V": {"Vzz_1e21_V_per_m2": -1.07, "asymmetry": 0.0, "isotope": "51V", "quadrupole_coupling_size_MHz": 1.34, "highest_NQR_line_MHz": 0.288}, "P": {"Vzz_1e21_V_per_m2": 0.012, "asymmetry": 0.0}, "N": {"Vzz_1e21_V_per_m2": 2.61, "asymmetry": 0.19, "isotope": "14N", "quadrupole_coupling_size_MHz": 1.29, "highest_NQR_line_MHz": 1.03}}}, "structure": {"cell": {"a": 5.077, "c": 7.673}, "sites": [["Na", "2a", 0, 0, 0], ["Na", "2c", 0, 0.5, 0.25], ["V", "2b", 0, 0, 0.5], ["P", "2d", 0, 0.5, 0.75], ["N", "8g", 0.1269, 0.2648, 0.6302]], "relaxed_in": "r²SCAN", "starting_structure": "a calculated one from the Open Quantum Materials Database"}, "ground_state": {"method": "r²SCAN", "program": "dft", "energy_above_hull_meV_per_atom": 10, "magnetic_order": "none"}, "run_times": {"this_property": ["r²SCAN single point with electric field gradients (8 atoms, 432 k-points): 20 s on 4 vCPUs (Intel Xeon)."]}}